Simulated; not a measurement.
{"series": "Wet etching by H₂O₂, as an oxidant, with 3 further water molecules: MH₂–M′ in a ten-atom cage, as on a (100) face", "what_changes": "the elements", "about": "These values are gathered from the members' own records, and the series may have further members that aren't given here. A pair of members is compared in the methods that have both. The methods disagree on it if two put it in opposite orders, each by more than any stated margin, and it's otherwise too close to tell if one is within that margin. Signs are counted likewise. A percentage is null where the mean size is within the margin. Agreement between methods doesn't show that they're right.", "quantities": [{"quantity": "the free-energy barrier at 25 °C, in kJ/mol, as the largest rise from the separate reactants, their complex or an intermediate", "methods_and_checks": ["Each cluster is a free molecule, whose name gives the bond that breaks after a dash, or as atoms 1 and 2 of its SMILES, and one step's rate isn't a film's etch rate. The functionals' values are def2-TZVPD single points by PySCF 2.15.1, in SMD water unless another continuum is named, on B3LYP-D4's structures, which a learned potential proposed, and with B3LYP-D4's vibrations. Any CCSD(T) is Psi4 1.11's DLPNO, with MP2's correction to the basis limit and ωB97M-V's solvation. The separate reactants are the cluster alone, and the etchant with its waters, each at 1 mol/L but for water, which is pure. Every method's barrier is along the path whose top is the lowest found by ωB97M-V, though it may start from a minimum beside that path, and every method's highest free energy is on that same path, which needn't be the lowest by the other methods. These calculations missed their check against measurements. ωB97M-V's barriers are 13 kJ/mol (17%) off on average for molecules in water, and order 49 of 53 clearly different pairs rightly, but its differences are about as far off as the measured ones are large. Against films' etch rates it's 27 kJ/mol (30%) off for Si, Ge and their compounds, and 44 (54%) too low for metals' oxides. It orders only 24 of 35 clear pairs of films rightly, and wrongly makes nitride faster than silica in dilute HF, and Ge slower than Si in H₂O₂.", "In our oxidations by peroxides, ωB97M-V is on average 14 kJ/mol (about 12% of the barrier) above CCSD(T) at 100 highest saddles whose O–O is over 1.7 Å, by up to 49, but on average level with it at 292 shorter ones. So a barrier with a long O–O is probably too high, and its choice between two mechanisms with unlike O–O lengths is unreliable.", "The products' complex is the lowest oxidised form that was found, which may lie further steps beyond the last saddle."], "members": [{"member": "SiH₂–Si on an edge of a ten-atom cage cut from silicon and capped with H, as on a (100) face", "note": "Oxidation in several steps. Its record lists a doubt.", "ωB97M-V": 129.2, "PBE0-D3(BJ)": 125.1, "r²SCAN-D4": 102.0, "LC-ωPBE-D3(BJ)": 149.6, "ωB97M-V in C-PCM": 142.0}, {"member": "SiH₂–Ge on an edge of a ten-atom cage cut from silicon and capped with H, as on a (100) face, with Si elsewhere", "note": "Oxidation in several steps.", "ωB97M-V": 116.5, "PBE0-D3(BJ)": 103.0, "r²SCAN-D4": 84.0, "LC-ωPBE-D3(BJ)": 130.1, "ωB97M-V in C-PCM": 126.3}, {"member": "GeH₂–Si on an edge of a ten-atom cage cut from silicon and capped with H, as on a (100) face, with Si elsewhere", "note": "Oxidation in several steps.", "ωB97M-V": 132.6, "PBE0-D3(BJ)": 119.3, "r²SCAN-D4": 91.3, "LC-ωPBE-D3(BJ)": 157.5, "ωB97M-V in C-PCM": 143.8}, {"member": "GeH₂–Ge on an edge of a ten-atom cage cut from germanium and capped with H, as on a (100) face", "note": "Oxidation in one step. Its record lists a doubt.", "ωB97M-V": 172.7, "PBE0-D3(BJ)": 148.2, "r²SCAN-D4": 104.7, "LC-ωPBE-D3(BJ)": 203.7, "ωB97M-V in C-PCM": 179.8}], "agreement": {"margin": 4.0, "all methods": {"on_each_member's_sign": {"agree": 4, "disagree": 0}, "on_each_pair's_order": {"agree": 4, "disagree": 1, "too_close_to_tell": 1}}, "PBE0-D3(BJ) against ωB97M-V": {"on_each_member's_sign": {"agree": 4, "disagree": 0}, "on_each_pair's_order": {"agree": 5, "disagree": 0, "too_close_to_tell": 1}, "mean_difference": -13.8, "mean_absolute_difference_as_percent_of_the_mean_size": 10.1, "mean_absolute_difference_in_changes_between_members_as_percent_of_their_mean_size": 35.7}, "r²SCAN-D4 against ωB97M-V": {"on_each_member's_sign": {"agree": 4, "disagree": 0}, "on_each_pair's_order": {"agree": 4, "disagree": 0, "too_close_to_tell": 2}, "mean_difference": -42.2, "mean_absolute_difference_as_percent_of_the_mean_size": 30.7, "mean_absolute_difference_in_changes_between_members_as_percent_of_their_mean_size": 76.3}, "LC-ωPBE-D3(BJ) against ωB97M-V": {"on_each_member's_sign": {"agree": 4, "disagree": 0}, "on_each_pair's_order": {"agree": 5, "disagree": 0, "too_close_to_tell": 1}, "mean_difference": 22.5, "mean_absolute_difference_as_percent_of_the_mean_size": 16.3, "mean_absolute_difference_in_changes_between_members_as_percent_of_their_mean_size": 33.0}, "ωB97M-V in C-PCM against ωB97M-V": {"on_each_member's_sign": {"agree": 4, "disagree": 0}, "on_each_pair's_order": {"agree": 5, "disagree": 0, "too_close_to_tell": 1}, "mean_difference": 10.2, "mean_absolute_difference_as_percent_of_the_mean_size": 7.4, "mean_absolute_difference_in_changes_between_members_as_percent_of_their_mean_size": 10.8}}}, {"quantity": "the path's highest free energy above the separate reactants at 25 °C, in kJ/mol", "methods_and_checks": ["Each cluster is a free molecule, whose name gives the bond that breaks after a dash, or as atoms 1 and 2 of its SMILES, and one step's rate isn't a film's etch rate. The functionals' values are def2-TZVPD single points by PySCF 2.15.1, in SMD water unless another continuum is named, on B3LYP-D4's structures, which a learned potential proposed, and with B3LYP-D4's vibrations. Any CCSD(T) is Psi4 1.11's DLPNO, with MP2's correction to the basis limit and ωB97M-V's solvation. The separate reactants are the cluster alone, and the etchant with its waters, each at 1 mol/L but for water, which is pure. Every method's barrier is along the path whose top is the lowest found by ωB97M-V, though it may start from a minimum beside that path, and every method's highest free energy is on that same path, which needn't be the lowest by the other methods. These calculations missed their check against measurements. ωB97M-V's barriers are 13 kJ/mol (17%) off on average for molecules in water, and order 49 of 53 clearly different pairs rightly, but its differences are about as far off as the measured ones are large. Against films' etch rates it's 27 kJ/mol (30%) off for Si, Ge and their compounds, and 44 (54%) too low for metals' oxides. It orders only 24 of 35 clear pairs of films rightly, and wrongly makes nitride faster than silica in dilute HF, and Ge slower than Si in H₂O₂.", "In our oxidations by peroxides, ωB97M-V is on average 14 kJ/mol (about 12% of the barrier) above CCSD(T) at 100 highest saddles whose O–O is over 1.7 Å, by up to 49, but on average level with it at 292 shorter ones. So a barrier with a long O–O is probably too high, and its choice between two mechanisms with unlike O–O lengths is unreliable.", "The products' complex is the lowest oxidised form that was found, which may lie further steps beyond the last saddle."], "members": [{"member": "SiH₂–Si on an edge of a ten-atom cage cut from silicon and capped with H, as on a (100) face", "ωB97M-V": 129.2, "PBE0-D3(BJ)": 125.1, "r²SCAN-D4": 102.0, "LC-ωPBE-D3(BJ)": 149.6, "ωB97M-V in C-PCM": 142.0}, {"member": "SiH₂–Ge on an edge of a ten-atom cage cut from silicon and capped with H, as on a (100) face, with Si elsewhere", "ωB97M-V": 116.5, "PBE0-D3(BJ)": 103.0, "r²SCAN-D4": 84.0, "LC-ωPBE-D3(BJ)": 130.1, "ωB97M-V in C-PCM": 126.3}, {"member": "GeH₂–Si on an edge of a ten-atom cage cut from silicon and capped with H, as on a (100) face, with Si elsewhere", "ωB97M-V": 132.6, "PBE0-D3(BJ)": 119.3, "r²SCAN-D4": 91.3, "LC-ωPBE-D3(BJ)": 157.5, "ωB97M-V in C-PCM": 143.8}, {"member": "GeH₂–Ge on an edge of a ten-atom cage cut from germanium and capped with H, as on a (100) face", "ωB97M-V": 172.7, "PBE0-D3(BJ)": 148.2, "r²SCAN-D4": 104.7, "LC-ωPBE-D3(BJ)": 203.7, "ωB97M-V in C-PCM": 179.8}], "agreement": {"margin": 4.0, "all methods": {"on_each_member's_sign": {"agree": 4, "disagree": 0}, "on_each_pair's_order": {"agree": 4, "disagree": 1, "too_close_to_tell": 1}}, "PBE0-D3(BJ) against ωB97M-V": {"on_each_member's_sign": {"agree": 4, "disagree": 0}, "on_each_pair's_order": {"agree": 5, "disagree": 0, "too_close_to_tell": 1}, "mean_difference": -13.8, "mean_absolute_difference_as_percent_of_the_mean_size": 10.1, "mean_absolute_difference_in_changes_between_members_as_percent_of_their_mean_size": 35.7}, "r²SCAN-D4 against ωB97M-V": {"on_each_member's_sign": {"agree": 4, "disagree": 0}, "on_each_pair's_order": {"agree": 4, "disagree": 0, "too_close_to_tell": 2}, "mean_difference": -42.2, "mean_absolute_difference_as_percent_of_the_mean_size": 30.7, "mean_absolute_difference_in_changes_between_members_as_percent_of_their_mean_size": 76.3}, "LC-ωPBE-D3(BJ) against ωB97M-V": {"on_each_member's_sign": {"agree": 4, "disagree": 0}, "on_each_pair's_order": {"agree": 5, "disagree": 0, "too_close_to_tell": 1}, "mean_difference": 22.5, "mean_absolute_difference_as_percent_of_the_mean_size": 16.3, "mean_absolute_difference_in_changes_between_members_as_percent_of_their_mean_size": 33.0}, "ωB97M-V in C-PCM against ωB97M-V": {"on_each_member's_sign": {"agree": 4, "disagree": 0}, "on_each_pair's_order": {"agree": 5, "disagree": 0, "too_close_to_tell": 1}, "mean_difference": 10.2, "mean_absolute_difference_as_percent_of_the_mean_size": 7.4, "mean_absolute_difference_in_changes_between_members_as_percent_of_their_mean_size": 10.8}}}, {"quantity": "the free energy of the whole reaction with the neutral reagent, between separate molecules with no explicit water at 25 °C, in kJ/mol", "methods_and_checks": ["Each cluster is a free molecule, whose name gives the bond that breaks after a dash, or as atoms 1 and 2 of its SMILES, and one step's rate isn't a film's etch rate. The functionals' values are def2-TZVPD single points by PySCF 2.15.1, in SMD water unless another continuum is named, on B3LYP-D4's structures, which a learned potential proposed, and with B3LYP-D4's vibrations. Any CCSD(T) is Psi4 1.11's DLPNO, with MP2's correction to the basis limit and ωB97M-V's solvation. The separate reactants are the cluster alone, and the etchant with its waters, each at 1 mol/L but for water, which is pure.", "Against eight measured equilibria, ωB97M-V's net reactions are 28 kJ/mol (109%) too favourable for the four in which HF replaces a borate's OH, and 6 (47%) off on average for the rest."], "members": [{"member": "SiH₂–Si on an edge of a ten-atom cage cut from silicon and capped with H, as on a (100) face", "ωB97M-V": -463.4, "PBE0-D3(BJ)": -438.4, "r²SCAN-D4": -453.0, "LC-ωPBE-D3(BJ)": -452.1, "CCSD(T)": -468.3, "ωB97M-V in C-PCM": -465.5}, {"member": "SiH₂–Ge on an edge of a ten-atom cage cut from silicon and capped with H, as on a (100) face, with Si elsewhere", "ωB97M-V": -394.4, "PBE0-D3(BJ)": -373.7, "r²SCAN-D4": -386.4, "LC-ωPBE-D3(BJ)": -385.9, "ωB97M-V in C-PCM": -393.1}, {"member": "GeH₂–Si on an edge of a ten-atom cage cut from silicon and capped with H, as on a (100) face, with Si elsewhere", "ωB97M-V": -392.1, "PBE0-D3(BJ)": -371.4, "r²SCAN-D4": -383.9, "LC-ωPBE-D3(BJ)": -384.3, "ωB97M-V in C-PCM": -390.8}, {"member": "GeH₂–Ge on an edge of a ten-atom cage cut from germanium and capped with H, as on a (100) face", "ωB97M-V": -325.7, "PBE0-D3(BJ)": -309.8, "r²SCAN-D4": -321.6, "LC-ωPBE-D3(BJ)": -322.2, "ωB97M-V in C-PCM": -318.6}], "agreement": {"margin": 4.0, "all methods": {"on_each_member's_sign": {"agree": 4, "disagree": 0}, "on_each_pair's_order": {"agree": 5, "disagree": 0, "too_close_to_tell": 1}}, "PBE0-D3(BJ) against ωB97M-V": {"on_each_member's_sign": {"agree": 4, "disagree": 0}, "on_each_pair's_order": {"agree": 5, "disagree": 0, "too_close_to_tell": 1}, "mean_difference": 20.6, "mean_absolute_difference_as_percent_of_the_mean_size": 5.2, "mean_absolute_difference_in_changes_between_members_as_percent_of_their_mean_size": 6.6}, "r²SCAN-D4 against ωB97M-V": {"on_each_member's_sign": {"agree": 4, "disagree": 0}, "on_each_pair's_order": {"agree": 5, "disagree": 0, "too_close_to_tell": 1}, "mean_difference": 7.67, "mean_absolute_difference_as_percent_of_the_mean_size": 1.9, "mean_absolute_difference_in_changes_between_members_as_percent_of_their_mean_size": 4.6}, "LC-ωPBE-D3(BJ) against ωB97M-V": {"on_each_member's_sign": {"agree": 4, "disagree": 0}, "on_each_pair's_order": {"agree": 5, "disagree": 0, "too_close_to_tell": 1}, "mean_difference": 7.77, "mean_absolute_difference_as_percent_of_the_mean_size": 2.0, "mean_absolute_difference_in_changes_between_members_as_percent_of_their_mean_size": 5.8}, "ωB97M-V in C-PCM against ωB97M-V": {"on_each_member's_sign": {"agree": 4, "disagree": 0}, "on_each_pair's_order": {"agree": 5, "disagree": 0, "too_close_to_tell": 1}, "mean_difference": 1.9, "mean_absolute_difference_as_percent_of_the_mean_size": 0.7, "mean_absolute_difference_in_changes_between_members_as_percent_of_their_mean_size": 6.6}}}]}